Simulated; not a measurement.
{"property": "binding of a point defect to a dislocation", "host": "GaSb", "host_structure": "zinc-blende", "dislocation": "30° Shockley partial", "burgers_vector": "1/6⟨112⟩, 2.50 Å long", "line": "⟨110⟩", "glide_plane": "{111}", "core": "Sb core", "form": "glide set, with its core atoms paired along the line", "defect": "interstitial Ni", "series": ["Interstitials at the 30° Shockley partial (Sb core) in GaSb, by defect", "Interstitial Ni at the dislocations of GaSb, by dislocation"], "definition": "The defect's energy in the perfect crystal less that at its best place found at the core, each over the same cell without it, so that a positive value means attraction. The defect is defined by the atoms added and removed, and may take any shape. The main value has the Fermi level at the middle of each method's own gap, and on each side the charge that HSE06 makes stable there, among those found. The cores' own bands keep their filling.", "cell": "A periodic cell of 576 atoms, 17.3 Å long along the line, has two straight dislocations of opposite sign, joined by a ribbon of intrinsic stacking fault. Each lies 21 Å from the nearest other, and the cell was strained to cancel its mean stress, except along the line. The two cores are chemically unlike, and can carry opposite charges, which shifts each one's electrostatic potential. One dislocation takes the defect.", "method": "Plane-wave PAW DFT in our DFT code, at 0 K, with no vibrations or spin–orbit coupling. Every run has a cutoff of 330 eV (the middle of its fade, and below the program's default for many elements), with our DFT code's larger frozen core for Sb, and Gaussian smearing of 0.01 eV. r²SCAN relaxed the structures, at its own lattice. The values in HSE06 and a dielectric-dependent r²SCAN hybrid (6.4% exact exchange, which is 1/ε∞ in r²SCAN) are single points on those. Each supercell's energy follows our DFT code's search for lower electronic states, magnetic ones included. The reference is a perfect supercell of 576 atoms with the same length along the line. Forces are under 0.02 eV/Å, at the k-point (¼, ¼, ¼). Charged cells have Kumagai and Oba's correction, with r²SCAN's static permittivity (a mean of 16.8), and the two cells are aligned by the potential at the atoms farthest from the cores. A charge counts only where our own test finds its carriers bound to the defect, and not spread through the cell or along a core. A carrier that only a hybrid's own relaxation would trap is missed.", "search": "At the core the learned potential PET-OMat made 96 relaxations, from unlike hollows and other places and from random leaps. At each charge of the main search another learned potential relaxed 76 starts. In 160 more in all, the interstitial had changed places with a near atom. DFT relaxed 25 structures: the lowest of those, and at other charges its own lowest and some with a bond opened. The perfect crystal was searched likewise, with 8 in DFT.", "known_errors": "This kind of calculation missed its small check against measurements. In Si, r²SCAN binds neutral O 44% and neutral B 90% more strongly than measured, and neutral Au 53% more weakly, though measurements average over sites. A weaker check of sites, mostly against images of nitride alloys, passed with 9 of 10: in eight cases in GaN, AlN and diamond (four from one experiment) r²SCAN puts the solute on the observed side of the core, as its size alone would, and in GaN it picks the dislocation that gathers more Al, but not the one that gathers more Mg. Binding energies in other hosts, and the charge levels, are unchecked. In 15 repeats, a cell with 1.8 times the atoms changed r²SCAN's binding by 0.025 eV (3%) on average, and by up to 0.08 eV (20%) for a charged dopant in GaAs. In 5, a longer line changed it by 0.016 eV (1%) on average. In 29 random cases, two searches from different seeds, one twice as wide and neither with exchanges of atoms, gave main values within 0.05 eV in 25. For a vacancy and an interstitial in SiC they differed by 0.6 and 0.7 eV (19 and 66%). In 6 cases the energy at some charge differed by over 0.1 eV, so the other charges and the levels are less sure. On 67 bindings in 14 semiconductors, r²SCAN in VASP differed by 0.024 eV (2%) on average, and at most by 0.18 eV (43%), for Cu in InP. That leaves out five in which VASP ended in another spin state, and those in which it gave no value. In 58 tests of r²SCAN, PBEsol and RPBE on small cells, these settings gave forces within 0.5% of those at 600 eV with the default cores.", "doubts": ["A charged defect's binding here includes the electrostatic potential of a charged line, which depends on the distance to the other core, and in a real crystal on its screening.", "Some of these results are doubtful; see the notes after them."], "charge": {"at_the_core": -1, "in_the_perfect_crystal": 0}, "binding_energy_eV": {"r²SCAN": 0.84, "HSE06": 0.76, "dielectric-dependent r²SCAN hybrid": 0.82}, "by_charge": {"+2": {"r²SCAN at the core": "leaves holes in a band", "r²SCAN in the perfect crystal": "leaves holes in a band"}, "+1": {"r²SCAN at the core": "leaves holes in a band", "r²SCAN in the perfect crystal": "not calculated"}, "0": {"r²SCAN at the core": "3 Ga + 3 Sb at 2.37–2.65 Å, 0.0 μB, and metastable, as freeing carriers to a band gains 0.26 eV", "r²SCAN in the perfect crystal": "3 Ga + 3 Sb at 2.49–2.61 Å, 0.0 μB"}, "−1": {"r²SCAN at the core": "1 Ga + 4 Sb at 2.23–2.64 Å, 1.0 μB", "r²SCAN in the perfect crystal": "1 Ga + 4 Sb at 2.29–2.53 Å, 1.0 μB, and metastable, as freeing carriers to a band gains 0.43 eV"}, "−2": {"r²SCAN at the core": "1 Ga + 4 Sb at 2.21–2.60 Å, 0.0 μB, but not stable while the clean core is neutral, so the core itself may hold these carriers", "r²SCAN in the perfect crystal": "1 Ga + 4 Sb at 2.30–2.51 Å, 0.0 μB, and metastable, as freeing carriers to a band gains 0.61 eV"}}, "charge_levels": {"about": "Transitions between the charges that count, in eV above the perfect crystal's valence edge, so with no shallow, hydrogen-like ones. HSE06 has only the charges that r²SCAN makes stable, or nearly so, in or near its gap, at the core or in the crystal. The core's are given only within the window in which the clean core stays neutral, as judged by the clean array's bands and by opening a bond to trap two carriers.", "r²SCAN": {"crystal's_gap": 0.42, "in_the_perfect_crystal": "none found", "window": [0.09, 0.36], "at_the_core": "none found", "binding_eV_with_the_Fermi_level_at_the_window's_ends": [0.72, 1.01]}, "HSE06": {"crystal's_gap": 0.78, "window": [0.1, 0.65], "at_the_core": "none found", "binding_eV_with_the_Fermi_level_at_the_window's_ends": [1.02]}}, "by_place": {"about": "r²SCAN's binding at each unlike place that it relaxed, with the charge 0 there and in the perfect crystal. It leaves out 5 where the defect didn't hold that charge or the other dislocation changed, which may be lower.", "columns": ["x from the core's middle (Å)", "y", "the clean site's volume (% over the crystal's)", "nearest atoms", "binding (eV)"], "rows": [[-3.5, 1.3, 1.8, "3 Ga + 3 Sb at 2.37–2.65 Å", 0.37], [0.4, -1.1, 3.4, "3 Ga + 3 Sb at 2.36–2.84 Å", 0.35], [-0.2, 1.1, 4.9, "3 Ga + 3 Sb at 2.45–2.74 Å", 0.34]]}, "structures_in_r²SCAN": {"about": "Of the main states. Atoms are given in Å from the guest, with z along the line, and at the core y normal to {111}. The crystal's nearest neighbours are 2.66 Å apart. An interstitial's clean site is the six nearest atoms of the clean cell. A Löwdin charge depends on its basis, and suits only a comparison of the two places.", "clean_core": {"period_ang": 8.67, "in_8.67_ang_of_line": {"rings_of_3_4_5_or_7_atoms": {"5": 3}, "atoms_without_their_four_usual_neighbours": {"Sb bonded to 3 Ga and 1 Sb": 2}}, "shortest_and_longest_bonds_ang": {"Ga–Sb": [2.61, 2.76], "Sb–Sb": [2.93, 2.93]}, "least_and_greatest_bond_angle_deg": [92, 123]}, "at_the_core": {"ang_from_the_core's_middle": 2.4, "side": "level with its middle", "clean_site's_Voronoi_volume_percent_over_the_crystal's": 2.1, "electron's_potential_energy_at_the_clean_site_over_the_far_atoms'_eV": -0.15, "nearest_atoms": "1 Ga + 4 Sb at 2.23–2.64 Å", "host_atoms_that_moved_over_0.3_bonds": 2, "Lowdin_charge_e": 0.54, "moment_added_to_the_cell_muB": 1.0, "guest's_Hirshfeld_moment_muB": 0.39, "charge_correction_eV": 0.04, "atoms": ["Ni 0.00 0.00 0.00", "Ga 1.62 -0.63 1.39", "Sb -1.19 -0.90 -2.04", "Sb -1.27 -0.81 2.05", "Sb 0.41 2.45 0.57", "Sb 2.12 -1.00 -1.21", "Ga -0.85 3.43 -1.62", "Ga -3.68 -0.01 -2.05", "Ga 2.25 -3.56 -0.48", "Ga -1.42 -3.49 2.01", "Ga 0.02 -0.06 -4.28", "Ga -0.13 0.04 4.39", "Ga -3.75 0.04 2.30", "Ga -1.41 -3.55 -2.32", "Sb -0.21 -4.48 -0.18", "Ga -0.86 3.53 2.63", "Ga 2.90 3.45 0.86", "Sb 2.28 -1.02 3.86", "Ga 4.54 -0.04 -0.82", "Sb 0.41 2.57 -3.82", "Sb -3.44 2.65 -1.75"]}, "in_the_perfect_crystal": {"nearest_atoms": "3 Ga + 3 Sb at 2.49–2.61 Å", "host_atoms_that_moved_over_0.3_bonds": 0, "Lowdin_charge_e": 0.45, "moment_added_to_the_cell_muB": 0.0, "relaxation_volume_from_the_cell's_pressure_ang3": 4.2, "atoms": ["Ni 0.00 0.00 0.00", "Ga 1.82 -1.28 -1.13", "Ga 0.58 2.21 1.01", "Ga -1.89 -1.28 1.00", "Sb 1.83 1.40 -1.23", "Sb -0.71 -2.19 -1.23", "Sb -1.98 1.40 0.96", "Ga 1.83 -1.29 3.18", "Sb -0.67 -2.18 3.18", "Sb 1.84 1.36 3.18", "Sb 3.09 -2.19 1.02", "Sb -1.94 1.37 -3.35", "Ga 0.55 2.27 -3.38", "Ga -1.96 -1.28 -3.38", "Ga -3.22 2.27 -1.21"]}}, "notes_on_the_results": {"doubts": ["Our DFT code warned of gap_may_close in HSE06 and the dielectric-dependent r²SCAN hybrid."]}, "run_times": ["r²SCAN relaxation of the host alone in the dipole's cell, with a search for lower electronic states, in our DFT code (576 atoms): 65 s on one H100.", "a search of a defect's sites and shapes, with the learned potential PET-OMat, 2 runs (576 atoms): 276 to 410 s each on 16 vCPUs (AMD EPYC 9755).", "r²SCAN relaxation of the defect in the dipole's cell, with a search for lower electronic states, in our DFT code, 25 runs (577 atoms): 112 to 289 s each on one H100.", "relaxations with a learned potential, and not DFT, 13 runs (577 atoms): 5 to 20 s each on one shared H100.", "r²SCAN relaxation of the host after the guest has left, in the dipole's cell, with a search for lower electronic states, in our DFT code, 4 runs (576 atoms): 79 to 138 s each on one H100.", "HSE06 single point of the defect in the dipole's cell, with a search for lower electronic states, in our DFT code, 3 runs (577 atoms): 179 to 267 s each on one H100.", "HSE06 single point of the host alone in the dipole's cell, with a search for lower electronic states, in our DFT code (576 atoms): 136 s on one H100.", "r²SCAN relaxation of carriers that the clean core traps, in the dipole's cell, with a search for lower electronic states, in our DFT code, 2 runs (576 atoms): 65 to 72 s each on one H100.", "HSE06 single point of carriers that the clean core traps, in the dipole's cell, with a search for lower electronic states, in our DFT code (576 atoms): 144 s on one H100.", "dielectric-dependent r²SCAN hybrid single point of the defect in the dipole's cell, with a search for lower electronic states, in our DFT code (577 atoms): 223 s on one H100.", "dielectric-dependent r²SCAN hybrid single point of the host alone in the dipole's cell, with a search for lower electronic states, in our DFT code (576 atoms): 178 s on one H100.", "r²SCAN relaxation of the host alone in the perfect supercell, with a search for lower electronic states, in our DFT code (576 atoms): 57 s on one H100.", "r²SCAN relaxation of the defect in the perfect supercell, with a search for lower electronic states, in our DFT code, 8 runs (577 atoms): 93 to 234 s each on one H100.", "HSE06 single point of the defect in the perfect supercell, with a search for lower electronic states, in our DFT code, 2 runs (577 atoms): 215 to 589 s each on one H100.", "HSE06 single point of the host alone in the perfect supercell, with a search for lower electronic states, in our DFT code (576 atoms): 136 s on one H100.", "dielectric-dependent r²SCAN hybrid single point of the defect in the perfect supercell, with a search for lower electronic states, in our DFT code (577 atoms): 216 s on one H100.", "dielectric-dependent r²SCAN hybrid single point of the host alone in the perfect supercell, with a search for lower electronic states, in our DFT code (576 atoms): 161 s on one H100."]}